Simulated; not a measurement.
{"formula": "Ca2Ir3PdGa4", "space_group": "P-4m2", "property": "surface energy and work function", "of": {"face": "(0 0 1)", "terminations": ["Ga, with IrPd at 1.33 Å beneath it as cut", "Ca, with Ir at 1.23 Å beneath it as cut"]}, "method": {"name": "r²SCAN on a slab", "program": "dft", "known_error": "In our r²SCAN tests, work functions were 0.2 eV too low on average and up to 0.7 (37 faces of 16 crystals), and five elements' mean surface energies within 21% of measurement; compounds' are untested."}, "notes": ["The surface stress is rough: in our test on one face of a metal, it went from 0.8 to 1.9 N/m with the mesh and the thickness.", "The cut breaks 22.6 Ca–Ga (3.22 Å), 11.3 Ca–Ir (3.31 Å), 11.3 Ca–Pd (3.31 Å) and 5.6 Ir–Ga (2.45 Å) bonds per nm², for the two new faces together.", "The slab's two sides differ, so its energy and stress are their means, and any pair of numbers is in the order of the terminations.", "The slab is bare and stoichiometric. A learned potential (PET-OMat) chose its cut and starting positions, from which r²SCAN relaxed it, with its middle held. A reconstruction may have been missed, and no other thickness was tried.", "The values leave out spin–orbit coupling."], "structure": {"cell": {"a": 4.209, "c": 10.284}, "sites": [["Ca", "2g", 0, 0.5, 0.2488], ["Ir", "1a", 0, 0, 0], ["Ir", "2g", 0, 0.5, 0.6318], ["Pd", "1b", 0.5, 0.5, 0], ["Ga", "1c", 0.5, 0.5, 0.5], ["Ga", "1d", 0, 0, 0.5], ["Ga", "2g", 0, 0.5, 0.8704]], "relaxed_in": "r²SCAN", "starting_structure": "a calculated one from the Alexandria database", "slab": {"atoms": 20, "thickness_A": 20.6, "surface_cell": {"a": 4.21, "b": 4.21, "gamma": 90.0}}}, "values": {"mean_surface_energy_J_per_m2": 1.32, "work_function_eV": [4.46, 2.7], "mean_tensile_surface_stress_averaged_over_directions_N_per_m": 1.2, "outer_atoms_move_out_from_slab_middle_A": [{"Ga": -0.09}, {"Ca": -0.21}]}, "ground_state": {"method": "r²SCAN", "program": "dft", "energy_above_hull_meV_per_atom": 0, "magnetic_order": "none"}, "run_times": {"this_property": ["The learned potential PET-OMat, first guess at the structure, which DFT may not use (10 atoms): 17 s on 4 vCPUs (AMD EPYC).", "The learned potential PET-OMat, screening and relaxations of candidate slabs, 3 runs (at most 112 atoms): from 26 s (1 face) to 5.7 min (13 faces) on 16 vCPUs (AMD EPYC), summing to 7.0 min.", "r²SCAN relaxation in a fixed cell, 4 runs (cell with vacuum): from 44 s (30 atoms, 36 k-points, 5 steps) to 65 s (30 atoms, 36 k-points, 4 steps) on 16 vCPUs, summing to 3.5 min.", "r²SCAN single point, 7 runs: from 24 s (20 atoms, 169 k-points, cell with vacuum) to 90 s (30 atoms, 65 k-points, cell with vacuum) on 16 vCPUs, summing to 5.9 min.", "Together these used 4.4 vCPU-hours.", "These runs were for 4 cuts of its faces together."]}}